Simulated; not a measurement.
{"formula": "P", "space_group": "R-3m", "property": "plasma frequency and Fermi velocity", "method": {"name": "r²SCAN+rVV10", "program": "The DFT code and BoltzTraP2 26.3.1", "known_error": "In our tests on 28 metals, its plasma frequencies missed the measured ones by 13% in the median and were mostly too high, most of all in the magnets Fe and FeSn, at 1.7 and 2.6 times the measured."}, "notes": ["BoltzTraP2 interpolated the bands from 1834 irreducible k-points. The sums over the Fermi surface are at 300 K, without spin–orbit coupling. The plasma frequency is Drude's, unscreened. All electrons are taken to have one mean free path λ, which isn't calculated. Correlations that make electrons heavier are left out."], "values": {"plasma_frequency_eV": 3.46, "rms_fermi_velocity_1e5_m_per_s": 7.45, "resistivity_times_mean_free_path_1e-16_ohm_m2": 36.4, "lowest_plasma_frequency_eV": 2.82, "highest_plasma_frequency_eV": 3.74, "resistivity_times_mean_free_path_along_best_axis_1e-16_ohm_m2": 32.2, "resistivity_times_mean_free_path_along_worst_axis_1e-16_ohm_m2": 49.0}, "structure": {"cell": {"a": 3.461, "c": 9.13}, "sites": [["P", "6c", 0, 0, 0.2292]], "relaxed_in": "r²SCAN+rVV10", "starting_structure": "a calculated one from the Materials Project"}, "ground_state": {"method": "r²SCAN+rVV10", "program": "dft", "energy_above_hull_meV_per_atom": 59, "magnetic_order": "none"}, "notes_on_the_results": {"notes": ["The plasma frequency is 3.74 eV in the ab plane and 2.82 along c, with a root mean square of 3.46.", "The resistivity times λ is 32.2 × 10⁻¹⁶ Ω m² in the ab plane and 49.0 along c, with a harmonic mean of 36.4.", "The remaining notes are on the crystal's structure and ground state.", "The crystal lies 59 meV per atom above another structure of this formula, in space group P2/c."]}, "run_times": {"this_property": ["r²SCAN+rVV10 single point with band energies, 5 runs (2 atoms, 11×11×11 k-mesh): from 3 s (bands at 320 k-points) to 15 s (bands at 1,834 k-points) on 4 vCPUs, summing to 37 s.", "BoltzTraP2, band interpolation and Boltzmann transport, 3 runs (2 atoms, 3 bands): from 6 s (264 irreducible k-points) to 22 s (1,834 irreducible k-points) on 4 vCPUs (Intel Xeon), summing to 35 s.", "Together these used 4.8 vCPU-minutes."]}}